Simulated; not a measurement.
{"formula": "C14H9ClF2O2S", "space_group": "P-1", "property": "band gap", "method": {"name": "HSE06, without phonons or spin–orbit coupling, but for the values that name the coupling", "program": "dft", "known_error": "In our tests on crystals of molecules or rare-gas atoms, HSE06's gap was 2 to 4.6 eV narrower than our G₀W₀'s and 3.8 narrower than one measured band gap, though 0.3 above one edge of absorption."}, "notes": ["Coordinates of k are in the reciprocal axes of the conventional cell."], "structure": {"cell": {"a": 6.825, "b": 7.905, "c": 12.791, "alpha": 98.23, "beta": 93.95, "gamma": 109.53}, "sites": [["C", "2i", 0.0585, 0.0029, 0.3087], ["C", "2i", 0.1209, 0.2572, 0.4621], ["C", "2i", 0.1429, 0.1982, 0.3568], ["C", "2i", 0.1654, 0.8897, 0.299], ["C", "2i", 0.2057, 0.4406, 0.5045], ["C", "2i", 0.2275, 0.0205, 0.9395], ["C", "2i", 0.2345, 0.9102, 0.0137], ["C", "2i", 0.2463, 0.9618, 0.8339], ["C", "2i", 0.2466, 0.33, 0.2988], ["C", "2i", 0.2584, 0.7435, 0.9804], ["C", "2i", 0.2753, 0.7969, 0.8017], ["C", "2i", 0.2814, 0.686, 0.8756], ["C", "2i", 0.3101, 0.571, 0.4468], ["C", "2i", 0.3307, 0.5138, 0.3416], ["H", "2i", 0.0399, 0.1609, 0.5105], ["H", "2i", 0.0878, 0.7478, 0.2626], ["H", "2i", 0.2097, 0.1512, 0.9634], ["H", "2i", 0.2227, 0.9536, 0.0965], ["H", "2i", 0.2921, 0.7555, 0.7195], ["H", "2i", 0.3029, 0.5569, 0.8523], ["H", "2i", 0.3315, 0.9364, 0.3277], ["H", "2i", 0.3763, 0.7137, 0.4836], ["H", "2i", 0.4149, 0.6093, 0.2936], ["O", "2i", 0.2673, 0.2773, 0.7859], ["O", "2i", 0.3222, 0.0465, 0.6472], ["S", "2i", 0.2161, 0.0896, 0.7362], ["Cl", "2i", 0.2633, 0.603, 0.0719], ["F", "2i", 0.187, 0.4933, 0.6073], ["F", "2i", 0.2657, 0.2759, 0.1961]], "relaxed_in": "r²SCAN+rVV10", "starting_structure": "a measured one from the Crystallography Open Database"}, "values": {"band_gap_eV": 4.34, "gap_type": "indirect, but nearly direct", "valence_top_at": "zone-boundary point k = (0, 0, 0.5)", "conduction_bottom_at": "Γ", "least_direct_gap_eV": 4.35, "least_direct_gap_at": "Γ", "band_gap_with_spin_orbit_eV": 4.34}, "ground_state": {"method": "r²SCAN+rVV10", "program": "dft", "energy_above_hull_meV_per_atom": 309, "band_gap_eV": 3.46, "magnetic_order": "none"}, "notes_on_the_results": {"notes": ["At their nearest, the two edges' k-points lie 0.25 Å⁻¹ apart.", "Spin–orbit coupling doesn't change the gap in r²SCAN on this structure, and so is taken not to change HSE06's.", "The remaining notes are on the crystal's structure and ground state.", "Its volume ends 7% smaller than in the measured structure from which it began. The calculation leaves out thermal and zero-point expansion."]}, "run_times": {"this_property": ["HSE06 single point with band energies (58 atoms, 12 k-points, bands at 6 k-points): 61 s on 32 vCPUs (Intel Xeon).", "r²SCAN single point, 2 runs (58 atoms): 11 s (18 k-points) and 26 s (80 k-points) on 16 vCPUs (Intel Xeon).", "r²SCAN single point with band energies, 2 runs (58 atoms, 18 k-points): 15 s (bands at 37 k-points) and 28 s (bands at 94 k-points) on 16 vCPUs (Intel Xeon).", "r²SCAN+SOC single point with band energies (58 atoms, 18 k-points, with a search for the band edges over many further k-points): 48 s on 16 vCPUs (Intel Xeon).", "Together these used 67 vCPU-minutes.", "Of these, the runs added for a study of the band edges with spin–orbit coupling (methods run: r²SCAN, r²SCAN+SOC) used 34 vCPU-minutes.", "A calculation may also rest on runs that weren't added for it."]}}